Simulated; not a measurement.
{"formula": "Li2SiO3", "space_group": "Cmc2_1", "property": "band gap", "method": {"name": "HSE06, without phonons or spin–orbit coupling, but for the values that name the coupling", "program": "dft"}, "notes": ["Coordinates of k are in the reciprocal axes of the conventional cell."], "structure": {"cell": {"a": 9.353, "b": 5.364, "c": 4.665}, "sites": [["Li", "8b", 0.1741, 0.1562, 0], ["Si", "4a", 0, 0.3281, 0.4959], ["O", "4a", 0, 0.3845, 0.8503], ["O", "8b", 0.1452, 0.1901, 0.4128]], "relaxed_in": "r²SCAN", "starting_structure": "a measured one from the Crystallography Open Database"}, "values": {"band_gap_eV": 7.17, "gap_type": "indirect", "valence_top_at": "zone-boundary point k = (0, 0, 0.5)", "conduction_bottom_at": "Γ", "least_direct_gap_eV": 7.5, "least_direct_gap_at": "Γ", "band_gap_with_spin_orbit_eV": 7.17}, "ground_state": {"method": "r²SCAN", "program": "dft", "energy_above_hull_meV_per_atom": 0, "band_gap_eV": 6.07, "magnetic_order": "none"}, "notes_on_the_results": {"notes": ["Spin–orbit coupling doesn't change the gap in r²SCAN on this structure, and so is taken not to change HSE06's."], "on_the_method": {"known_error": "In our tests on 19 crystals other than halides to which it gave over 6 eV, HSE06 missed the measured gap, mostly an edge of absorption, by 0.65 eV on average, and was usually too narrow."}}, "run_times": {"this_property": ["HSE06 single point with band energies (12 atoms, 48 k-points, bands at 4 k-points): 11 s on 16 vCPUs (AMD EPYC).", "r²SCAN+SOC single point with band energies (12 atoms, 96 k-points, with a search for the band edges over many further k-points): 12 s on 16 vCPUs (AMD EPYC).", "Together these used 6.1 vCPU-minutes.", "Of these, the runs added for a study of the band edges with spin–orbit coupling (methods run: r²SCAN+SOC) used 3.2 vCPU-minutes.", "A calculation may also rest on runs that weren't added for it."]}}